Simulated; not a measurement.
{"formula": "Mg2GeO4", "space_group": "Fd-3m", "property": "point defect", "of": {"defect": "N on O's site"}, "method": {"name": "r²SCAN supercell at one k-point, searched from several starting structures in PBEsol, corrected for its size, and set against HSE06's band edges", "program": "VASP 6.6.1, with our DFT code for the band edges and the permittivity, and pydefect 0.10.1 for the correction", "known_error": "Twenty-four acceptors' levels were 0.26 eV from measured ones on average, and mostly too deep; formation energies were 0.5 eV off for Schottky and Frenkel pairs, nearly all in halides, and a like calculation of neutral oxygen vacancies was 0.8 eV off."}, "notes": ["Charges from +1 to −1 were calculated, in a supercell of 84 atoms whose images lie 10.1 Å apart. There, at one mean-value k-point, away from Γ, VASP relaxed eight defect structures with PBEsol, and then, with r²SCAN, the best at each charge that the defect held. A relaxation stops, often at its first step in the second functional, once it is predicted to gain under 4 meV more in the first or 8 meV in the second, and that gain is counted. One that runs out of steps may have up to 50 meV left. The size correction (after Kumagai and Oba) uses a static permittivity of 8.0.", "N₂ and O₂ are taken as no richer than at 1000 K and 1 bar, and all else is at 0 K.", "Each charge's spin was chosen in PBEsol, at a k-point that splits degenerate levels, so a higher one may be the true one. Only the nearest neighbours are listed, so longer bonds may be left out. HSE06 often makes so wide a gap too narrow, by a few tenths of an eV or, in the widest, by over 2 eV, so levels may lie further from one edge or both than is given, and one just inside the true gap may be missed. The edges' error also passes into the formation energies of charged states, and of those with a shallow or localised carrier.", "The remaining notes are on the crystal's structure and ground state.", "The measured crystal that matches it was made under high pressure, and may be only metastable at normal pressure.", "The gap in r²SCAN is typically 20 to 30% too narrow, by our tests."], "caution": "The crystal's structure or ground state is in some doubt; see the notes after the results.", "structure": {"origin_choice": 2, "cell": {"a": 8.248}, "sites": [["Mg", "16c", 0, 0, 0], ["Ge", "8b", 0.375, 0.375, 0.375], ["O", "32e", 0.2502, 0.2502, 0.2502]], "relaxed_in": "r²SCAN", "starting_structure": "a measured one from the Crystallography Open Database"}, "values": {"host_band_gap_eV": 5.22, "stable_charges": [1, 0, -1], "transition_levels": [{"charges": "+1/0", "above_valence_band_eV": 1.71, "below_conduction_band_eV": 3.52}, {"charges": "0/-1", "above_valence_band_eV": 3.14, "below_conduction_band_eV": 2.08}], "formation_energy_with_fermi_level_at_valence_band_top_eV": {"+1": 1.45, "0": 3.15, "-1": 6.3}, "formation_energy_with_fermi_level_in_mid_gap_eV": 3.15, "growth_for_these_energies": {"favours_the_defect": "most", "chemical_potentials_from_elements_at_0_K_eV": {"N": -1.03, "O": -3.05}, "in_equilibrium_with": ["elemental Ge", "N₂ gas at 1000 K and 1 bar", "solid Mg₁₄Ge₅O₂₄ from the Materials Project"]}, "unpaired_electrons": {"+1": 2, "0": 1, "-1": 0}, "capture_of_a_carrier": {"charge_before": -1, "captures": "hole", "zero_phonon_line_eV": 3.14, "relaxation_energy_eV": 1.11, "mean_phonon_energy_meV": 66, "huang_rhys_factor": 16.8, "classical_barrier_to_nonradiative_capture_eV": 0.92, "emission_peak_if_radiative_eV": 2.03, "emission_width_at_300_K_eV": 0.69}}, "ground_state": {"method": "r²SCAN", "program": "our DFT code", "energy_above_hull_meV_per_atom": 0, "magnetic_order": "none"}, "notes_on_the_results": {"notes": ["Aligned by the mean electrostatic potential, HSE06's valence-band top lies 0.84 eV below r²SCAN's, and its conduction-band bottom 0.25 eV above r²SCAN's, whose gap is 4.13 eV with the supercell's settings. Unless it is said below, a deep level stays put while those edges move, so its depth changes by that edge's shift.", "At a charge of −1, it has 1 Ge at 1.75 Å and 3 Mg at 2.01 Å, where O had 1 Ge at 1.78 Å and 3 Mg at 2.06 Å. At a charge of 0, with one unpaired electron and 77% of the atoms' spin on one N, it has 1 Ge at 1.82 Å and 3 Mg at 2.09 to 2.14 Å, where O had 1 Ge at 1.78 Å and 3 Mg at 2.06 Å. At a charge of +1, with two unpaired electrons and 75% of the atoms' spin on one N, it has 1 Ge at 1.91 Å and 3 Mg at 2.26 Å, where O had 1 Ge at 1.78 Å and 3 Mg at 2.06 Å.", "At a charge of −1 the defect can capture a hole from the valence-band top, which frees 3.14 eV. The atoms then move, by 1.6 amu^½ Å in mass-weighted distance, and give 1.11 eV to phonons, so the emission peaks at 2.03 eV. Of that relaxation, 0.40 eV is the correction for the cell's size, mostly for the ions' polarisation beyond it. The motion and its forces are only those within the cell. By the forces that set off that motion, the phonons' mean energy is 66 meV, and so the Huang–Rhys factor is 17. That makes the band 0.64 eV wide at half its height in the cold, and 0.69 eV at 300 K. The two states' parabolas cross 0.92 eV up, which is the classical barrier to capture without light. Any error in HSE06's gap passes into these energies. Stiff modes rule the phonons' mean energy, so the Huang–Rhys factor is a lower bound. The hole is taken from its band's edge, though by this method it first traps itself in this crystal, by 0.64 eV, which would lower the zero-phonon line by as much. In our tests in GaN, this method's emission peaks were 0.15 to 0.9 eV too low.", "The remaining notes are on the crystal's structure and ground state.", "Learned potentials relaxed some other structures of this formula and put them higher, and DFT didn't calculate them, so one may still be lower."]}, "run_times": {"this_property": ["Our DFT code, r²SCAN single point (14 atoms, 4×4×4 k-mesh): 2 s on 4 vCPUs (AMD EPYC).", "Our DFT code, HSE06 single point (14 atoms, 4×4×4 k-mesh): 8 s on 16 vCPUs (AMD EPYC).", "Our DFT code, r²SCAN single point with band energies (14 atoms, 5×5×5 k-mesh, bands at 4 k-points): 2 s on 4 vCPUs (AMD EPYC).", "Our DFT code, r²SCAN DFPT Γ-point phonons, permittivity and Born charges with their ground state (14 atoms, 4×4×4 k-mesh, 4×4×4 k-mesh for the field's response in a reduced basis): 1.7 min on 16 vCPUs (Intel Xeon).", "pydefect, finite-size charge corrections, 8 runs: 2 s each on 4 vCPUs (Intel Xeon), summing to 16 s.", "Its runs, timed or not, include those on the perfect crystal, and any on an element, but not those behind its hull of competing phases."]}}